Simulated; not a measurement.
{"property": "binding energies and charge levels of a defect pair", "host": "wurtzite ZnO", "formula": "ZnO", "space_group": "P6_3mc", "defect": "a vacancy of Zn next to a vacancy of Zn", "symbol": "v_Zn–v_Zn", "method": "The defects' values and the gaps are calculated by DFT, and not measured. The main ones are the hybrid HSE06's, with PBE0's and r²SCAN's beside them where those were obtained. The program is the DFT code (and for some runs version 0.2.0), a plane-wave PAW code, at 420 eV, with one mean-value k-point in each supercell. In every functional the cell is held at r²SCAN's lattice, and the host's sites and the distances between them are r²SCAN's. At each charge r²SCAN relaxed many starts in the small cell (sites, bonds made or broken, spins and random moves), and the best of those in the main cell. HSE06 then relaxed the best few at the charges that might be stable, with further starts where a carrier might settle on one atom. PBE0, whose gap is wider, relaxed HSE06's lowest states again. Charged cells have Kumagai and Oba's correction (Phys. Rev. B 89, 195205), by our own code, with the static permittivity. Band edges are the perfect crystal's in the same functional, a hybrid's from a coarse mesh plus r²SCAN's change to a fine one, and they aren't shifted to the measured gap. As a check of the size, r²SCAN's lowest structures were relaxed again in the large cell. There is no spin–orbit coupling, dispersion term or vibrational energy. Each run's spin is collinear and fixed. Open shells with no net spin were tried only on dangling bonds in a covalent crystal, or where some moments had turned over by themselves. Holes on separate anions were mostly tried only with parallel spins, so their net spin is undecided.", "known_error": "Against 60 measured levels of pairs, most of them in Si and none a deep one in an oxide, this method's HSE06 missed by 0.09 eV on average and by at most 0.42, so close levels or spins may be in the wrong order, and 14 of the 60 came out metastable or at or beyond a band's edge. Against 18 measured binding energies HSE06 missed by 0.21 eV on average and by at most 0.74, nearly always binding too strongly. Other functionals' values weren't checked against measurements. Levels in wide-gap oxides and nitrides are probably less sure, since they move with the share of exact exchange. The large cell moved about 95% of r²SCAN's levels and bindings by 0.09 eV or less, though it tends to move a layered host's further. Searching 61 defects again, with three times the random moves, found a lower state in HSE06 for 5 of them, by 0.2 to 0.5 eV, and at 7 of 183 stable charges.", "definitions": "The two parts are nearest neighbours of their kinds of site, and an interstitial lies beside its partner or on an atom beside it. A binding energy is the separate parts' energy less the pair's, so it's positive where they attract. At a fixed charge the parts share it in the cheapest way that their counted states allow, which may leave a hole (h⁺) or an electron (e⁻) to the crystal. At a given Fermi level each has its own stable charge, and electrons come and go at that level. A neutral defect is the lowest of its neutral state and its charged ones with their carriers given to the crystal, at the band's edge or self-trapped. Each charge has the lowest sites, shape and spin that were found for it, so a level may join states on unlike sites. Levels are thermodynamic. Stable charges, structures and unlabelled values are HSE06's. A level at or just beyond an edge is of a localised state, and may lie inside the real gap, above all where HSE06's is too narrow. Another functional's values are for the same charges, from its own valence band, and may lie outside its own gap. They're left out where no such state was obtained in it, or its lowest isn't counted. A state isn't counted if a carrier has over 30% of its weight spread on the far half of the atoms, so shallow, hydrogen-like levels are missing, and such a donor or acceptor shows as charged across the gap. Nor is one in which the host breaks down at an extreme charge, by joining its anions with more holes than the parts bring or by further atoms leaving their sites, though most that have a milder charge's shape do count, as do most pairs with v_O at +2. Such states weren't searched in full. A state's energy is its cell's less the perfect cell's, with its electrons exchanged at the valence band's top and no reservoir for its atoms. Its nearest atoms are in Å from its middle. An atom's moment is the spin in its share of the cell, which can be a neighbour's dangling bond's. A small v is a vacancy.", "notes_with_values_in_HSE06_unless_they_name_another_method": ["Some of these results are doubtful; see the notes after them."], "band_gap_eV": {"HSE06": 2.53, "PBE0": 3.21, "r2SCAN": 1.24}, "binding_energies": {"at_fixed_charge": [{"reaction": "v_Zn(0) + v_Zn(0) → v_Zn–v_Zn(0)", "binding_eV": {"HSE06": 1.48, "PBE0": 1.48, "r2SCAN": 0.14}}, {"reaction": "v_Zn(-1) + v_Zn(0) → v_Zn–v_Zn(-1)", "binding_eV": {"HSE06": 1.42, "PBE0": 1.42, "r2SCAN": 0.1, "r2SCAN_in_the_large_cell": 0.08}}, {"reaction": "v_Zn(-2) + v_Zn(-1) → v_Zn–v_Zn(-3)", "binding_eV": {"HSE06": -0.05, "PBE0": -0.04, "r2SCAN": -0.51, "r2SCAN_in_the_large_cell": -0.47}}, {"reaction": "v_Zn(-2) + v_Zn(-2) → v_Zn–v_Zn(-4)", "binding_eV": {"HSE06": -1.41, "PBE0": -1.42, "r2SCAN": -1.4, "r2SCAN_in_the_large_cell": -1.44}}], "by_fermi_level_in_HSE06": [{"fermi_level": "the valence band's top", "reaction": "v_Zn(+1) + v_Zn(+1) + 2 e⁻ → v_Zn–v_Zn(0)", "doubt": "Undecided, since in HSE06 it would move by +0.5 eV with the rearranged states that aren't counted.", "binding_eV": {"HSE06": 0.81}}, {"fermi_level": "mid-gap", "reaction": "v_Zn(-2) + v_Zn(-2) → v_Zn–v_Zn(-1) + 3 e⁻", "binding_eV": {"HSE06": 0.55}}, {"fermi_level": "the conduction band's bottom", "reaction": "v_Zn(-2) + v_Zn(-2) → v_Zn–v_Zn(-4)", "binding_eV": {"HSE06": -1.41}}], "between_neutral_defects_in_HSE06": {"binding_eV": {"HSE06": 1.48}, "with_their_carriers_in_the_crystal": []}}, "stable_charges_in_HSE06": [0, -1, -3, -4], "charge_transition_levels": [{"transition": "(0/-1)", "above_valence_band_eV": {"HSE06": 0.8, "PBE0": 1.18, "r2SCAN": 0.23}, "below_conduction_band_in_HSE06_eV": 1.73}, {"transition": "(-1/-3)", "above_valence_band_eV": {"HSE06": 1.65, "PBE0": 2.02, "r2SCAN": 0.69, "r2SCAN_in_the_large_cell": 0.66}, "below_conduction_band_in_HSE06_eV": 0.88}, {"transition": "(-3/-4)", "above_valence_band_eV": {"HSE06": 2.46, "PBE0": 2.85, "r2SCAN": 1.47, "r2SCAN_in_the_large_cell": 1.54}, "below_conduction_band_in_HSE06_eV": 0.07}], "levels_of_metastable_charges_between": [{"transition": "(-1/-2)", "above_valence_band_eV": {"HSE06": 1.73, "r2SCAN": 0.48}, "below_conduction_band_in_HSE06_eV": 0.8}, {"transition": "(-2/-3)", "above_valence_band_eV": {"HSE06": 1.57, "r2SCAN": 0.9}, "below_conduction_band_in_HSE06_eV": 0.96}], "parts_alone": {"v_Zn": {"stable_charges_in_HSE06": [1, 0, -1, -2], "charge_transition_levels": [{"transition": "(+1/0)", "above_valence_band_eV": {"HSE06": 0.34, "PBE0": 0.71, "r2SCAN": -0.18}, "below_conduction_band_in_HSE06_eV": 2.19}, {"transition": "(0/-1)", "above_valence_band_eV": {"HSE06": 0.74, "PBE0": 1.11, "r2SCAN": 0.19, "r2SCAN_in_the_large_cell": 0.2}, "below_conduction_band_in_HSE06_eV": 1.79}, {"transition": "(-1/-2)", "above_valence_band_eV": {"HSE06": 1.09, "PBE0": 1.47, "r2SCAN": 0.57, "r2SCAN_in_the_large_cell": 0.58}, "below_conduction_band_in_HSE06_eV": 1.44}]}}, "states": [{"method": "HSE06", "charge": 2, "stable_for_fermi_levels_eV": null, "net_spin_μB": 0, "structure": "A 4-fold site of Zn is empty. A 4-fold site of Zn is empty. The two empty sites are 3.24 Å apart.", "energy_eV": {"HSE06": 6654.039}, "of_which_Kumagai_Oba_correction_eV": -0.297}, {"method": "HSE06", "charge": 1, "stable_for_fermi_levels_eV": null, "net_spin_μB": 1, "structure": "A 4-fold site of Zn is empty. A 4-fold site of Zn is empty. The two empty sites are 3.21 Å apart. Its largest moments, in μB, are 0.94 on O, -0.86 on O, 0.85 on O, 0.85 on O and -0.83 on O. With opposed moments it may be a broken-symmetry stand-in, in which case the true spin state and the gaps to other spins may differ.", "energy_eV": {"HSE06": 6651.129}, "of_which_Kumagai_Oba_correction_eV": -0.1}, {"method": "HSE06", "charge": 0, "stable_for_fermi_levels_eV": [0.0, 0.8], "net_spin_μB": 2, "structure": "One O lies between the sites, with 1 O at 1.30 Å and 2 Zn at 2.18 to 2.21 Å. One O lies between the sites, with 1 O at 1.30 Å and 2 Zn at 2.19 to 2.20 Å. A 4-fold site of Zn is empty, 1.64 Å from the O and 1.60 Å from the O. A 4-fold site of O is empty, 1.01 Å from the O and 2.27 Å from the O. A 4-fold site of Zn is empty, 4.19 Å from the O and 3.00 Å from the O. A 4-fold site of O is empty, 2.33 Å from the O and 1.06 Å from the O. Those two atoms are 1.30 Å apart. Its largest moments, in μB, are 0.87 on O, 0.49 on O and 0.47 on O.", "energy_eV": {"HSE06": 6650.365}, "of_which_Kumagai_Oba_correction_eV": 0, "nearest_atoms": ["O 1.21 -0.51 -0.36", "O -0.09 -0.50 -0.35", "O -4.36 -0.25 -0.17", "O 0.56 2.68 -0.21", "O -2.70 0.73 2.64", "Zn -1.03 -2.24 0.58", "O 0.55 0.72 2.65", "Zn -1.03 -0.18 -2.31", "Zn 2.06 -2.29 0.57", "Zn 2.07 -0.19 -2.37", "O -2.70 2.83 -0.20", "Zn 4.06 0.94 0.63", "O 0.51 -3.17 -0.16"], "next_state_found": {"method": "HSE06", "higher_by_eV": {"HSE06": 0.1}, "net_spin_μB": 2, "structure": "One O lies between the sites, with 1 O at 1.31 Å and 2 Zn at 2.22 to 2.23 Å. A 4-fold site of Zn is empty, 2.98 Å from the O. A 4-fold site of Zn is empty, 1.56 Å from the O. A 4-fold site of O is empty, 1.05 Å from the O. Of the host's other atoms, these have drawn apart: Zn–O from 1.97 to 3.35 Å. Its largest moments, in μB, are 0.86 on O, 0.50 on O and 0.46 on O."}}, {"method": "HSE06", "charge": -1, "stable_for_fermi_levels_eV": [0.8, 1.65], "net_spin_μB": 1, "structure": "One O lies between the sites, with 1 O at 1.30 Å and 2 Zn at 2.19 to 2.21 Å. One O lies between the sites, with 1 O at 1.30 Å and 2 Zn at 2.19 to 2.20 Å. A 4-fold site of Zn is empty, 2.99 Å from the O and 4.18 Å from the O. A 4-fold site of Zn is empty, 1.59 Å from the O and 1.63 Å from the O. A 4-fold site of O is empty, 1.04 Å from the O and 2.32 Å from the O. A 4-fold site of O is empty, 2.27 Å from the O and 1.01 Å from the O. Those two atoms are 1.30 Å apart. Its largest moments, in μB, are 0.50 on O and 0.46 on O.", "energy_eV": {"HSE06": 6651.169}, "of_which_Kumagai_Oba_correction_eV": 0.416, "nearest_atoms": ["O 0.48 0.16 -0.34", "O -0.16 1.30 -0.35", "O -2.63 -0.87 -0.20", "O 2.47 -3.69 -0.20", "O -1.03 -3.72 -0.20", "Zn 2.46 0.23 0.58", "Zn 0.65 -0.84 -2.30", "O -0.89 0.15 2.65", "Zn 0.96 2.94 0.59", "Zn -0.87 1.88 -2.34", "O 0.74 -2.69 2.72", "Zn -2.86 3.06 0.65", "O 2.49 2.03 -0.15"], "next_state_found": {"method": "HSE06", "higher_by_eV": {"HSE06": 0.6}, "net_spin_μB": 1, "structure": "A 4-fold site of Zn is empty. A 4-fold site of Zn is empty. The two empty sites are 3.24 Å apart. Of the host's other atoms, these have drawn together: O–O from 3.24 to 1.47 Å. Of the host's other atoms, these have drawn apart: Zn–O from 1.97 to 3.11 Å. Its largest moments, in μB, are 0.87 on O."}}, {"method": "HSE06", "charge": -2, "stable_for_fermi_levels_eV": null, "net_spin_μB": 0, "structure": "A 4-fold site of Zn is empty. A 4-fold site of Zn is empty. The two empty sites are 3.24 Å apart. Of the host's other atoms, these have drawn together: O–O from 3.24 to 1.47 Å. Of the host's other atoms, these have drawn apart: Zn–O from 1.97 to 3.13 Å.", "energy_eV": {"HSE06": 6652.898}, "of_which_Kumagai_Oba_correction_eV": 1.282}, {"method": "HSE06", "charge": -3, "stable_for_fermi_levels_eV": [1.65, 2.46], "net_spin_μB": 1, "structure": "A 4-fold site of Zn is empty. A 4-fold site of Zn is empty. The two empty sites are 3.24 Å apart. Its largest moments, in μB, are 0.94 on O.", "energy_eV": {"HSE06": 6654.468}, "of_which_Kumagai_Oba_correction_eV": 2.384, "nearest_atoms": ["O 0.85 0.49 -0.65", "O -0.79 3.42 -0.65", "O 2.56 -2.40 -0.68", "O -2.61 0.38 -0.68", "O -0.97 -2.46 -0.69", "O 0.82 -1.42 2.30", "O -0.81 1.43 2.34"]}, {"method": "HSE06", "charge": -4, "stable_for_fermi_levels_eV": [2.46, 2.53], "net_spin_μB": 0, "structure": "One Zn lies between the sites, with 4 O at 1.92 to 2.20 Å and 1 Zn at 2.72 Å. A 4-fold site of Zn is empty, 2.28 Å from the Zn. A 4-fold site of Zn is empty, 2.27 Å from the Zn. A 4-fold site of Zn is empty, 1.19 Å from the Zn.", "energy_eV": {"HSE06": 6656.929}, "of_which_Kumagai_Oba_correction_eV": 3.807, "nearest_atoms": ["Zn 0.24 0.14 0.43", "O -1.12 1.15 1.35", "O 0.43 -1.55 1.31", "O 0.60 0.35 -1.47", "O 2.10 1.22 0.90", "O -2.94 0.17 -1.67", "O -1.16 3.27 -1.66", "O 2.25 -2.65 -1.70", "O -1.33 -2.67 -1.70", "O 0.48 0.26 4.10", "Zn 2.20 1.28 -1.08"], "next_state_found": {"method": "HSE06", "higher_by_eV": {"HSE06": 0.04}, "net_spin_μB": 0, "structure": "A 4-fold site of Zn is empty. A 4-fold site of Zn is empty. The two empty sites are 3.21 Å apart. Of the host's other atoms, these have drawn together: O–Zn from 3.23 to 2.00 Å. Of the host's other atoms, these have drawn apart: Zn–O from 1.98 to 2.76 Å."}}], "search": {"charges_tried": [-6, -5, -4, -3, -2, -1, 0, 1, 2], "r2SCAN_relaxations_in_the_small_cell": 467, "r2SCAN_relaxations_in_the_main_cell": 55, "HSE06_relaxations": 48}, "host_crystal": {"lattice": "relaxed in r²SCAN", "primitive_cell_Å": ["3.2351 0.0000 0.0000", "-1.6176 2.8017 0.0000", "0.0000 0.0000 5.2112"], "atoms_Å": ["Zn 0.0000 1.8678 5.2096", "Zn 1.6176 0.9339 2.6040", "O 0.0000 1.8678 1.9767", "O 1.6176 0.9339 4.5823"], "static_permittivity_in_r2SCAN_xx_yy_zz": [8.8, 8.8, 9.7], "supercells": {"small": {"atoms": 72, "nearest_image_Å": 10}, "main": {"atoms": 140, "nearest_image_Å": 12.4, "matrix": [[2, 4, -1], [1, -3, -1], [-4, -3, -1]], "k_point": [0.23, -0.23, 0.25]}, "large": {"atoms": 280, "nearest_image_Å": 16}}}, "notes_on_the_results": {"notes_with_values_in_HSE06_unless_they_name_another_method": ["v_Zn–v_Zn(0) has more of the host's atoms off their sites than at -4, so its further carriers may be held by the rearranged host as much as by the defect.", "v_Zn–v_Zn(-1) has more of the host's atoms off their sites than at -4, so its further carriers may be held by the rearranged host as much as by the defect.", "v_Zn–v_Zn(-4) has a charge correction of 3.8 eV, so its energy is less sure.", "v_Zn–v_Zn(-4) fits a point charge poorly, so its correction may be off by 0.2 eV, by a rough estimate.", "v_Zn–v_Zn(+1) has a state in which atoms of the host have joined or left their sites to take the further holes, which isn't counted. It would lie under the less positive charges for a Fermi level below 0.45 eV."]}, "run_times": ["search of many r²SCAN relaxations, four at a time, in the small cell, 12 runs (70 to 71 atoms): 453 to 2,738 s each on 16 vCPUs (AMD EPYC, Intel Xeon).", "r²SCAN relaxation, in the main cell, 56 runs: 40 to 390 s each on 8 vCPUs (AMD EPYC, Intel Xeon).", "HSE06 band edges, in the primitive cell (4 atoms): 8 s on 32 vCPUs (AMD EPYC).", "r²SCAN band edges, in the primitive cell, 2 runs (4 atoms): 5 to 10 s each on 32 vCPUs (AMD EPYC).", "HSE06 relaxation, in the main cell, 49 runs: 5 to 27 s each on one H100.", "r²SCAN relaxation, in the large cell: 57 s on 32 vCPUs (AMD EPYC).", "r²SCAN relaxation, in the large cell, 4 runs: 6 to 11 s each on one H100.", "PBE0 relaxation, in the main cell, 5 runs: 5 to 9 s each on one H100.", "PBE0 band edges, in the primitive cell (4 atoms): 7 s on 32 vCPUs (AMD EPYC)."]}